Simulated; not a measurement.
{"material": "amorphous SiO₂/largely crystalline HfO₂ with an oxide layer of 50% Ag and 50% Dy", "family": "dipole layers between amorphous silica and largely crystalline hafnia", "design": {"dopant": "Ag", "codopant": "Dy", "share": 50}, "added_cations_1e14_per_cm2": {"Ag": 3.63, "Dy": 3.63}, "method": "Learned potentials made this structure. NEP89 quenched the two films, and PET-MAD relaxed them, and then, with every mass set to 25 u, melted the middle of the stack at 5000 K, held it at 3200 K for 4.5 ps, cooled it to 1400 K in 9 ps and then to 100 K, and relaxed it. r²SCAN in our DFT code at 500 eV (PAW, Γ point, dipole correction) then relaxed it for up to 12 steps, towards 0.12 eV/Å. Atoms tagged 0 stayed where the potentials put them, and those tagged 2 moved as one body. The undoped stacks' and crystalline oxides' values were calculated beforehand in our DFT code, with the same PAW files. A threshold shift is the vacuum step of a blank, which is the same stack with a layer of HfO₂, less this stack's. The learned potential is poor for open 4f shells, so it melted Y in place of Dy, and only the DFT relaxation tells the two apart. There Dy is trivalent, with its 4f electrons held in the core, so their levels are left out of the gap.", "check_against_measurements": "This method missed its check: for six elements, differences between mean shifts were 0.32 V off, where 0.25 was allowed and predicting no change gives 0.44. That supports a large change's direction, and not its size. The other quantities are unchecked. No measured shift was compared for Ag. Measured with Dy alone, in other stacks: about −0.25 V from a 1 nm cap, of which an unknown share reached the interface (Van Elshocht et al., Journal of Vacuum Science and Technology B 27, 209, 2009).", "limits": "There is no silicon channel, gate metal or fixed charge, and the layer was put at the interface by hand. The potentials have no explicit long-range electrostatics. PET-MAD's energies favour large dipoles more than r²SCAN's do, so it probably exaggerates differences between layers. The slab's free faces can set its gap. The melt's height is fixed by an assumed volume for each oxide, which the added thickness mostly repeats.", "note": "This is one small glass. Its step scatters from glass to glass by 0.6 to 1.2 V, depending on the layer, so only the mean of many is a prediction. A state's shares are as our DFT code divides it among the atoms, and another division would give other shares.", "caution": "Some of these results are doubtful; see the notes after them.", "zero_of_the_shifts": "The blank only adds HfO₂ to HfO₂, which should shift nothing, yet its vacuum step lies 0.26 ± 0.05 V from that of the stack with no layer, for an unknown cause. So the zero of these shifts is unsure by about that much, and those from the blank were mostly more negative than the measured ones.", "threshold_shift_of_all_cells_V": {"mean": -0.834, "standard_error": 0.084, "cells": 120, "mean_from_the_stack_with_no_layer": -0.566}, "r2SCAN": {"vacuum_step_hafnia_less_silica_eV": 0.182, "slab_gap_eV": 2.49, "highest_filled_state_shares": {"O": 0.47, "Si": 0.0, "Hf": 0.03, "Ag": 0.49, "Dy": 0.0}, "lowest_empty_state_shares": {"O": 0.54, "Si": 0.26, "Hf": 0.02, "Ag": 0.18, "Dy": 0.01}, "threshold_shift_V": -1.284, "largest_force_left_eV_per_angstrom": 0.086, "dopants": {"Ag": {"effective_coordination_number": 2.91, "oxygen_bond_angstrom": 2.247, "share_of_its_oxygens_on_Si": 0.42, "share_of_its_oxygens_on_Hf": 0.75}, "Dy": {"effective_coordination_number": 5.47, "oxygen_bond_angstrom": 2.259, "share_of_its_oxygens_on_Si": 0.3, "share_of_its_oxygens_on_Hf": 0.8}}, "Si_O_Si_bridges": 42, "oxygens_on_one_Si": 11, "O_O_bonds": 0}, "structure_from_the_learned_potentials": {"cell_angstrom": [10.5, 10.5, 29.0], "elements": "O Si O Si O O Si Si O Si O Si O O O O Si O O O O Si Si O O O Si O O O O O Si O O O O Si O O O O Si O O Si Si Si O O O Si O O Si O O O O O O Si Si O O O O O Si Si Si Si O O O O O Hf O Hf O Hf O O O O Hf O O O Hf O O O Hf Hf O O O O O Hf O O O Hf O O O O O Hf Hf Hf Hf Hf Hf O O Hf O O O O Hf Hf O Hf O O Hf O Hf O O O O Hf Hf Hf O O O O O Ag O O O O O O O Ag Dy Dy Dy Dy Ag Ag", "tags": "1100011110000011101010000110011010101000100101000000110010011111111111001212111211112212122112111112212212221221121221222122121222221111221212111111111111111111", "positions_angstrom": [[4.291, 9.988, 13.759], [4.468, 3.598, 13.364], [5.775, 4.204, 5.662], [0.482, 7.724, 6.305], [7.397, 4.171, 7.672], [2.834, 3.602, 10.077], [6.706, 1.089, 10.735], [5.192, 0.767, 13.357], [2.506, 5.667, 15.082], [7.151, 4.893, 6.225], [1.87, 5.605, 8.541], [2.647, 4.184, 8.551], [4.549, 8.046, 6.563], [10.038, 4.964, 7.537], [6.722, 2.371, 9.711], [8.257, 5.505, 11.467], [7.771, 7.025, 11.433], [0.224, 9.252, 5.761], [7.923, 7.835, 10.023], [6.677, 8.81, 7.676], [5.452, 0.871, 11.734], [1.114, 0.074, 6.214], [10.056, 5.0, 5.906], [2.691, 8.866, 8.466], [0.391, 0.531, 7.582], [0.263, 5.158, 12.44], [3.688, 4.343, 11.229], [0.072, 7.45, 7.881], [1.223, 1.496, 5.432], [10.252, 5.884, 10.03], [9.36, 0.677, 15.026], [8.544, 4.627, 5.401], [2.892, 8.581, 10.0], [0.797, 4.043, 5.425], [3.021, 4.266, 12.76], [3.434, 2.932, 5.717], [6.77, 10.219, 9.857], [5.918, 7.465, 7.194], [4.088, 4.281, 7.816], [10.306, 6.548, 5.423], [5.199, 4.355, 14.58], [8.363, 1.619, 7.767], [0.286, 5.98, 8.561], [9.582, 3.388, 10.809], [2.669, 10.062, 6.267], [8.796, 7.4, 14.367], [9.507, 0.617, 8.389], [7.537, 9.067, 9.022], [5.611, 6.534, 8.487], [2.092, 7.518, 6.253], [8.942, 9.605, 8.494], [4.738, 3.371, 6.619], [8.015, 1.311, 11.642], [9.94, 1.049, 9.906], [7.131, 2.637, 8.157], [1.788, 3.089, 7.679], [10.357, 7.057, 14.622], [5.706, 2.26, 7.39], [6.842, 6.506, 6.257], [8.322, 7.742, 12.778], [1.81, 8.617, 11.064], [9.503, 1.834, 11.261], [5.123, 6.789, 10.044], [6.119, 6.815, 11.349], [3.953, 5.788, 10.521], [4.444, 8.272, 10.188], [6.568, 0.878, 14.179], [9.205, 3.286, 14.413], [10.068, 1.89, 14.248], [9.765, 4.926, 11.255], [1.808, 2.898, 6.041], [3.081, 8.616, 6.901], [0.821, 3.192, 18.623], [1.986, 9.174, 23.595], [8.823, 2.046, 19.365], [5.487, 9.171, 23.591], [5.719, 0.199, 19.879], [10.313, 4.902, 18.359], [6.104, 5.451, 17.063], [3.737, 2.774, 23.157], [1.819, 0.252, 20.022], [3.677, 10.179, 19.174], [4.251, 2.061, 13.735], [2.049, 8.502, 15.284], [3.74, 4.244, 21.766], [7.239, 4.242, 21.775], [3.95, 3.583, 19.335], [1.995, 6.73, 23.539], [8.488, 4.496, 17.566], [0.236, 4.246, 21.778], [7.236, 2.769, 23.161], [0.303, 6.962, 18.102], [3.635, 1.734, 18.841], [8.986, 6.73, 23.546], [3.616, 6.872, 19.407], [7.519, 0.192, 15.808], [5.05, 8.382, 19.171], [5.882, 9.513, 16.041], [3.412, 10.078, 17.235], [1.99, 3.922, 23.587], [7.241, 1.517, 21.575], [3.971, 9.161, 15.562], [3.745, 6.772, 21.581], [0.229, 1.52, 21.58], [3.127, 6.756, 17.397], [5.489, 5.361, 22.063], [0.234, 9.492, 21.781], [7.24, 6.77, 21.584], [4.811, 7.285, 15.372], [3.735, 9.492, 21.774], [8.985, 3.921, 23.595], [4.183, 5.419, 16.175], [1.297, 6.87, 16.297], [3.738, 8.023, 23.167], [0.219, 1.49, 19.355], [0.236, 8.025, 23.174], [8.987, 5.362, 22.071], [2.455, 8.432, 19.569], [5.488, 1.478, 23.527], [7.237, 8.022, 23.171], [3.736, 1.517, 21.575], [8.919, 9.734, 20.092], [7.239, 9.489, 21.776], [5.488, 6.728, 23.54], [7.077, 8.98, 19.547], [0.235, 2.774, 23.165], [0.404, 5.028, 16.425], [5.488, 0.106, 22.058], [0.239, 6.772, 21.589], [8.985, 9.173, 23.599], [1.985, 0.109, 22.064], [5.484, 3.92, 23.587], [7.132, 5.216, 18.977], [2.448, 5.193, 19.839], [5.112, 3.778, 11.834], [6.042, 3.295, 19.143], [1.985, 1.482, 23.531], [8.985, 0.109, 22.064], [7.057, 1.584, 18.812], [1.99, 5.362, 22.065], [3.686, 4.028, 17.464], [8.983, 1.479, 23.538], [7.18, 1.977, 16.783], [5.246, 5.516, 19.878], [1.046, 2.266, 14.837], [5.152, 7.171, 13.286], [7.492, 7.249, 18.599], [8.957, 5.262, 19.918], [7.434, 10.119, 17.938], [10.333, 1.594, 12.629], [0.122, 10.498, 18.087], [8.324, 8.671, 15.296], [7.84, 6.194, 14.933], [0.682, 10.074, 16.027], [0.299, 8.736, 19.468], [7.526, 4.036, 15.666], [6.788, 7.545, 16.494], [0.872, 4.425, 14.319], [2.258, 1.933, 16.79], [1.529, 8.034, 13.124]]}, "structure_after_r2SCAN": {"cell_angstrom": [10.5, 10.5, 29.0], "elements": "O Si O Si O O Si Si O Si O Si O O O O Si O O O O Si Si O O O Si O O O O O Si O O O O Si O O O O Si O O Si Si Si O O O Si O O Si O O O O O O Si Si O O O O O Si Si Si Si O O O O O Hf O Hf O Hf O O O O Hf O O O Hf O O O Hf Hf O O O O O Hf O O O Hf O O O O O Hf Hf Hf Hf Hf Hf O O Hf O O O O Hf Hf O Hf O O Hf O Hf O O O O Hf Hf Hf O O O O O Ag O O O O O O O Ag Dy Dy Dy Dy Ag Ag", "tags": "1100011110000011101010000110011010101000100101000000110010011111111111001212111211112212122112111112212212221221121221222122121222221111221212111111111111111111", "positions_angstrom": [[4.161, 10.037, 13.577], [4.41, 3.636, 13.306], [5.775, 4.204, 5.662], [0.482, 7.724, 6.305], [7.397, 4.171, 7.672], [2.816, 3.589, 10.061], [6.675, 1.102, 10.708], [5.08, 0.811, 13.238], [2.403, 5.759, 14.96], [7.151, 4.893, 6.225], [1.87, 5.605, 8.541], [2.647, 4.184, 8.551], [4.549, 8.046, 6.563], [10.038, 4.964, 7.537], [6.715, 2.392, 9.698], [8.23, 5.51, 11.474], [7.741, 7.024, 11.389], [0.224, 9.252, 5.761], [7.892, 7.8, 9.965], [6.677, 8.81, 7.676], [5.36, 0.932, 11.617], [1.114, 0.074, 6.214], [10.056, 5.0, 5.906], [2.691, 8.866, 8.466], [0.391, 0.531, 7.582], [0.259, 5.128, 12.371], [3.638, 4.38, 11.2], [0.072, 7.45, 7.881], [1.223, 1.496, 5.432], [10.2, 5.885, 10.004], [9.246, 0.746, 14.952], [8.544, 4.627, 5.401], [2.897, 8.63, 10.004], [0.797, 4.043, 5.425], [2.966, 4.305, 12.711], [3.434, 2.932, 5.717], [6.769, 10.224, 9.844], [5.918, 7.465, 7.194], [4.088, 4.281, 7.816], [10.306, 6.548, 5.423], [5.114, 4.404, 14.519], [8.363, 1.619, 7.767], [0.286, 5.98, 8.561], [9.5, 3.395, 10.74], [2.669, 10.062, 6.267], [8.689, 7.497, 14.279], [9.507, 0.617, 8.389], [7.537, 9.067, 9.022], [5.611, 6.534, 8.487], [2.092, 7.518, 6.253], [8.942, 9.605, 8.494], [4.738, 3.371, 6.619], [7.982, 1.309, 11.615], [9.933, 1.056, 9.896], [7.131, 2.637, 8.157], [1.788, 3.089, 7.679], [10.243, 7.119, 14.498], [5.706, 2.26, 7.39], [6.842, 6.506, 6.257], [8.266, 7.833, 12.677], [1.778, 8.693, 11.02], [9.462, 1.851, 11.233], [5.087, 6.795, 10.027], [6.098, 6.78, 11.305], [3.888, 5.817, 10.47], [4.442, 8.291, 10.179], [6.466, 0.946, 14.026], [9.142, 3.351, 14.353], [9.987, 1.945, 14.202], [9.723, 4.916, 11.225], [1.808, 2.898, 6.041], [3.081, 8.616, 6.901], [0.645, 3.335, 18.507], [1.752, 9.445, 23.393], [8.579, 2.251, 19.168], [5.252, 9.443, 23.389], [5.5, 0.389, 19.701], [10.18, 5.079, 18.267], [5.976, 5.559, 16.924], [3.503, 3.046, 22.955], [1.604, 0.469, 19.809], [3.478, 10.345, 18.988], [4.151, 2.104, 13.64], [1.921, 8.587, 15.1], [3.505, 4.515, 21.564], [7.004, 4.514, 21.573], [3.733, 3.727, 19.244], [1.761, 7.002, 23.338], [8.352, 4.656, 17.438], [0.002, 4.518, 21.576], [7.002, 3.041, 22.96], [0.147, 7.127, 17.947], [3.487, 1.893, 18.631], [8.752, 7.001, 23.344], [3.407, 7.068, 19.228], [7.382, 0.306, 15.699], [4.843, 8.57, 19.025], [5.767, 9.589, 15.81], [3.317, 10.192, 17.041], [1.756, 4.194, 23.385], [7.006, 1.789, 21.374], [3.846, 9.229, 15.392], [3.511, 7.043, 21.379], [-0.005, 1.792, 21.378], [3.011, 6.929, 17.219], [5.255, 5.632, 21.861], [-0.0, 9.764, 21.579], [7.005, 7.042, 21.382], [4.694, 7.36, 15.256], [3.501, 9.763, 21.572], [8.75, 4.192, 23.393], [4.059, 5.517, 16.068], [1.177, 6.986, 16.175], [3.504, 8.294, 22.966], [-0.035, 1.65, 19.168], [0.002, 8.297, 22.973], [8.752, 5.633, 21.869], [2.236, 8.634, 19.345], [5.254, 1.749, 23.325], [7.002, 8.294, 22.969], [3.501, 1.788, 21.373], [8.694, 9.978, 19.902], [7.004, 9.761, 21.575], [5.254, 6.999, 23.339], [6.861, 9.142, 19.411], [0.001, 3.045, 22.963], [0.296, 5.147, 16.337], [5.253, 0.377, 21.856], [0.004, 7.044, 21.387], [8.75, 9.444, 23.397], [1.751, 0.38, 21.862], [5.25, 4.191, 23.386], [6.946, 5.357, 18.832], [2.162, 5.435, 19.664], [5.072, 3.834, 11.785], [5.825, 3.465, 18.997], [1.751, 1.753, 23.33], [8.751, 0.381, 21.863], [6.82, 1.751, 18.64], [1.755, 5.634, 21.863], [3.477, 4.229, 17.398], [8.748, 1.75, 23.336], [6.988, 2.114, 16.613], [5.024, 5.707, 19.694], [0.968, 2.308, 14.785], [5.199, 7.1, 13.251], [7.273, 7.408, 18.472], [8.766, 5.483, 19.751], [7.199, 10.256, 17.774], [10.296, 1.648, 12.59], [-0.147, 10.655, 17.894], [8.24, 8.762, 15.206], [7.704, 6.3, 14.795], [0.581, 10.053, 15.991], [0.075, 8.912, 19.299], [7.418, 4.134, 15.566], [6.665, 7.661, 16.367], [0.8, 4.455, 14.296], [2.14, 1.997, 16.678], [1.254, 8.017, 12.982]]}, "notes_on_the_results": {"known_limit": "Where our DFT code holds a lanthanide's 4f shell in the core, it uses pslibrary's PAW files with an added f projector. That projector was set by agreement with VASP, so a repeat in VASP isn't wholly independent. "}, "run_times": ["melt and quench of 2 cells with the learned potential PET-MAD, 64 runs (160 atoms): 2,062 to 4,887 s each on 4 vCPUs (AMD EPYC, Intel Xeon).", "r²SCAN relaxation in our DFT code, 120 runs (160 atoms): 135 to 909 s each on 16 vCPUs (AMD EPYC, Intel Xeon).", "HSE06 single point in our DFT code, 3 runs (160 atoms): 547 to 818 s each on 16 vCPUs (AMD EPYC)."]}